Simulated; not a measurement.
{"formula": "Ce2FePt3Si4", "space_group": "P-4m2", "property": "band gap", "method": {"name": "HSE06, without phonons or spin–orbit coupling", "program": "dft", "known_error": "In our tests HSE06 closed several narrow gaps, of up to 0.3 eV, and an optical one of 0.75 eV. A zero can also be false where the real crystal has a lower symmetry."}, "notes": ["The remaining notes are on the crystal's structure and ground state.", "r²SCAN leaves the 4f electron of trivalent Ce at the Fermi level, which can make an insulator a metal. A partly filled 4f shell has several states in r²SCAN, and a calculation can end in one that is up to 0.1 eV per atom above the lowest.", "r²SCAN can give a metal moments that are too large, or that the real one lacks, and can choose the wrong order."], "caution": "Some of these results are doubtful; see the notes after them.", "structure": {"cell": {"a": 4.224, "c": 9.822}, "sites": [["Ce", "2g", 0, 0.5, 0.2512], ["Fe", "1a", 0, 0, 0], ["Pt", "1b", 0.5, 0.5, 0], ["Pt", "2g", 0, 0.5, 0.6225], ["Si", "1c", 0.5, 0.5, 0.5], ["Si", "1d", 0, 0, 0.5], ["Si", "2g", 0, 0.5, 0.8729]], "relaxed_in": "r²SCAN", "starting_structure": "a calculated one from the Alexandria database"}, "values": {"band_gap_eV": 0.0}, "ground_state": {"method": "r²SCAN", "program": "dft", "energy_above_hull_meV_per_atom": 0, "band_gap_eV": 0.0, "band_gap_with_spin_orbit_eV": 0.0, "magnetic_order": "antiferromagnetic"}, "notes_on_the_results": {"notes": ["HSE06's state is the lower of two that were found with the d or f orbitals filled differently, by 3 meV per atom.", "The remaining notes are on the crystal's structure and ground state.", "In its magnetic order, a distortion strains the crystal by up to 0.4% and shifts atoms by up to 0.03 Å, which is averaged out in the structure that is given."]}, "run_times": {"this_property": ["HSE06 single point with band energies, 2 runs (20 atoms, 60 k-points, bands at 14 k-points, spin-polarised): 66 min to 1.7 h each on 32 vCPUs (Intel Xeon).", "PBEsol+U single point, 2 runs (20 atoms, 8 k-points, spin-polarised): 49 s to 4.0 min each on 4 vCPUs (Intel Xeon).", "PBEsol+U search for the lowest filling of the orbitals (20 atoms, 8 k-points, spin-polarised, light settings): 2.7 min on 4 vCPUs (Intel Xeon).", "Together these used 90 vCPU-hours."]}}